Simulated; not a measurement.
{"material": "amorphous SiO₂/largely crystalline HfO₂ with an oxide layer of 50% Pm and 50% Zr, at 3.6×10¹⁴ cations/cm²", "family": "thinner and thicker dipole layers between amorphous silica and largely crystalline hafnia", "design": {"dopant": "Pm", "codopant": "Zr", "share": 50, "cations": 4}, "added_cations_1e14_per_cm2": {"Pm": 1.81, "Zr": 1.81}, "method": "Learned potentials made this structure. NEP89 quenched the two films, and PET-MAD relaxed them, and then, with every mass set to 25 u, melted the middle of the stack at 5000 K, held it at 3200 K for 4.5 ps, cooled it to 1400 K in 9 ps and then to 100 K, and relaxed it. r²SCAN in our DFT code at 500 eV (PAW, Γ point, dipole correction) then relaxed it for up to 12 steps, towards 0.12 eV/Å. Atoms tagged 0 stayed where the potentials put them, and those tagged 2 moved as one body. The undoped stacks' and crystalline oxides' values were calculated beforehand in our DFT code, with the same PAW files. A threshold shift is the vacuum step of a blank, which is the same stack with a layer of HfO₂, less this stack's. The learned potential is poor for open 4f shells, so it melted La in place of Pm, and only the DFT relaxation tells the two apart. There Pm is trivalent, with its 4f electrons held in the core, so their levels are left out of the gap. The blank's layer has as many cations as this one. What HSE06 adds to the blank is taken from a blank with eight. No cell was tested for whether bonds still join the silica to the hafnia.", "check_against_measurements": "At this dose the method failed its check. With La, Al and Y, mean shifts from the blank were 0.165 V off, where predicting no shift gives 0.166, though the three came out in the measured order. From the stack with no layer, which wasn't the check's zero, they were 0.05 V off. The measured values were interpolated or scaled from other doses, and the other elements and quantities are unchecked at this one. No measured shift was compared for Pm. No measured shift was compared for Zr.", "limits": "There is no silicon channel, gate metal or fixed charge, and the layer was put at the interface by hand. The potentials have no explicit long-range electrostatics. PET-MAD's energies favour large dipoles more than r²SCAN's do, so it probably exaggerates differences between layers. The slab's free faces can set its gap. The melt's height is fixed by an assumed volume for each oxide, which the added thickness mostly repeats.", "note": "This is one small glass. Its step scatters from glass to glass by 0.6 to 1.2 V, depending on the layer, so only the mean of many is a prediction. A state's shares are as our DFT code divides it among the atoms, and another division would give other shares.", "caution": "Some of these results are doubtful; see the notes after them.", "zero_of_the_shifts": "The blank only adds HfO₂ to HfO₂, which should shift nothing, yet its vacuum step lies 0.21 ± 0.05 V from that of the stack with no layer, for an unknown cause. So the zero of these shifts is unsure by about that much, and those from the blank were mostly more negative than the measured ones.", "threshold_shift_of_all_cells_V": {"mean": -0.258, "standard_error": 0.069, "cells": 127, "mean_from_the_stack_with_no_layer": -0.045}, "r2SCAN": {"vacuum_step_hafnia_less_silica_eV": -1.569, "slab_gap_eV": 4.395, "highest_filled_state_shares": {"O": 0.95, "Si": 0.0, "Hf": 0.04, "Pm": 0.0, "Zr": 0.0}, "lowest_empty_state_shares": {"O": 0.37, "Si": 0.01, "Hf": 0.15, "Pm": 0.01, "Zr": 0.47}, "threshold_shift_V": 0.652, "largest_force_left_eV_per_angstrom": 0.297, "dopants": {"Pm": {"effective_coordination_number": 5.26, "oxygen_bond_angstrom": 2.336, "share_of_its_oxygens_on_Si": 0.45, "share_of_its_oxygens_on_Hf": 0.64}, "Zr": {"effective_coordination_number": 5.1, "oxygen_bond_angstrom": 2.079, "share_of_its_oxygens_on_Si": 0.5, "share_of_its_oxygens_on_Hf": 0.58}}, "Si_O_Si_bridges": 42, "oxygens_on_one_Si": 12, "O_O_bonds": 0}, "structure_from_the_learned_potentials": {"cell_angstrom": [10.5, 10.5, 28.0], "elements": "O Si O O O O O O Si Si O O O Si O O O Si O O Si O O O Si Si O Si Si Si Si O O O O O O Si Si O Si O Si O O O O O Si Si O O O Si O O O Si O O Si O Si O O Si Si O O O O O Hf O O O Hf O O O O O O O O O Hf O Hf O O O O O O O Hf O O O O O Hf O Hf O O O Hf O Hf Hf Hf O O O Hf O Hf Hf O O O Hf Hf O Hf O Hf O O Hf O O O Hf O Hf Hf Hf O Hf O O O Pm O O O Zr O O Zr O Pm", "tags": "11000011000111110101000110110001100010001001010111000100100101010110100021211122221122221212212211122111121222221212111121122122212211111212211111111111111", "positions_angstrom": [[8.414, 6.658, 11.691], [0.747, 1.251, 9.46], [7.84, 9.416, 5.825], [8.157, 5.403, 7.614], [1.144, 0.239, 6.072], [3.814, 4.537, 5.812], [7.04, 8.702, 10.412], [6.955, 0.758, 9.766], [5.002, 1.686, 6.347], [2.759, 5.348, 6.775], [5.724, 2.92, 5.602], [4.586, 10.009, 10.108], [3.945, 4.438, 17.003], [3.176, 10.316, 10.969], [6.692, 4.854, 12.317], [4.589, 6.459, 12.811], [7.448, 3.324, 9.123], [8.244, 5.3, 12.598], [1.737, 1.59, 8.194], [3.516, 1.199, 11.803], [8.158, 5.497, 5.987], [0.932, 2.723, 5.874], [3.029, 6.828, 6.194], [9.523, 4.917, 9.848], [8.41, 8.208, 11.207], [9.995, 9.21, 8.877], [9.741, 8.468, 10.289], [10.421, 4.078, 10.942], [6.322, 9.556, 6.391], [4.019, 7.942, 6.809], [8.679, 4.283, 8.665], [5.097, 5.673, 10.255], [2.839, 8.938, 11.728], [1.177, 5.092, 6.674], [6.14, 9.698, 8.009], [0.122, 8.522, 5.829], [4.746, 9.333, 15.042], [4.744, 5.787, 8.671], [5.435, 4.437, 6.056], [9.903, 0.354, 8.927], [5.188, 5.261, 11.876], [5.652, 0.36, 5.731], [0.051, 3.935, 6.452], [4.141, 4.013, 12.134], [9.838, 3.474, 7.846], [5.425, 2.543, 10.629], [8.956, 8.503, 7.865], [1.744, 0.259, 10.284], [1.713, 7.549, 15.192], [6.296, 2.166, 9.298], [4.578, 7.365, 8.246], [5.369, 8.294, 5.977], [9.338, 4.465, 5.498], [7.715, 9.201, 13.802], [8.583, 6.984, 5.587], [2.973, 9.179, 6.718], [0.275, 2.558, 10.354], [1.333, 9.26, 6.676], [5.412, 1.902, 7.893], [1.186, 4.974, 11.339], [9.041, 8.372, 6.243], [6.774, 7.876, 13.82], [1.845, 1.586, 6.574], [8.692, 9.099, 12.522], [5.596, 4.886, 7.618], [4.559, 2.418, 12.029], [6.147, 9.849, 9.621], [3.397, 1.702, 6.165], [6.775, 1.084, 16.532], [3.217, 5.222, 8.358], [0.969, 8.95, 8.232], [6.674, 5.241, 5.357], [6.46, 7.826, 22.216], [6.517, 9.504, 18.199], [10.416, 6.088, 22.59], [8.931, 7.769, 17.189], [8.217, 9.722, 17.125], [9.257, 2.741, 18.976], [2.358, 9.584, 22.637], [5.163, 9.575, 22.586], [2.676, 4.328, 20.813], [10.457, 4.339, 20.626], [4.078, 9.714, 18.931], [4.145, 0.821, 16.7], [2.359, 6.078, 22.631], [7.932, 0.829, 20.825], [6.458, 0.827, 22.213], [7.604, 9.58, 22.643], [0.167, 4.37, 18.512], [10.463, 0.83, 20.63], [6.746, 4.244, 16.996], [10.408, 2.591, 22.58], [2.682, 0.829, 20.822], [0.805, 6.741, 14.101], [5.213, 7.82, 20.628], [7.935, 7.833, 20.832], [2.791, 9.74, 16.978], [6.808, 0.03, 13.595], [8.458, 9.42, 15.202], [5.206, 4.325, 20.62], [2.352, 2.583, 22.632], [2.051, 9.101, 15.164], [5.296, 0.874, 18.461], [9.36, 9.595, 18.929], [7.812, 6.016, 17.322], [10.465, 7.845, 20.637], [9.26, 4.382, 16.828], [7.929, 4.335, 20.82], [3.797, 6.078, 21.103], [7.6, 2.58, 22.631], [9.047, 6.083, 21.116], [1.209, 4.332, 22.21], [2.761, 6.046, 17.398], [5.212, 0.822, 20.625], [1.474, 0.752, 16.78], [5.162, 6.071, 22.582], [5.327, 7.822, 18.49], [1.27, 4.738, 16.7], [0.057, 7.778, 18.503], [5.127, 7.45, 14.796], [5.157, 2.578, 22.579], [4.074, 6.031, 19.0], [1.347, 9.423, 18.445], [1.214, 7.833, 22.22], [1.209, 0.832, 22.214], [1.333, 6.093, 18.879], [3.798, 9.579, 21.108], [7.604, 6.076, 22.641], [9.042, 2.584, 21.106], [8.586, 5.438, 14.187], [10.414, 9.591, 22.601], [3.793, 2.579, 21.102], [9.278, 0.97, 17.132], [3.11, 6.641, 15.162], [6.557, 6.127, 18.823], [7.997, 2.634, 17.387], [0.784, 3.366, 14.529], [6.454, 4.328, 22.208], [0.314, 0.833, 18.459], [9.051, 9.584, 21.12], [2.683, 7.831, 20.825], [5.299, 4.236, 18.505], [4.12, 2.527, 18.949], [9.251, 5.998, 18.939], [6.607, 2.457, 18.779], [2.407, 2.736, 16.21], [9.308, 4.107, 12.171], [1.245, 2.674, 18.426], [5.031, 2.11, 13.587], [10.426, 4.925, 15.004], [6.186, 7.113, 16.505], [3.731, 7.871, 17.261], [5.537, 0.683, 14.895], [1.083, 7.311, 16.686], [2.25, 6.803, 12.05]]}, "structure_after_r2SCAN": {"cell_angstrom": [10.5, 10.5, 28.0], "elements": "O Si O O O O O O Si Si O O O Si O O O Si O O Si O O O Si Si O Si Si Si Si O O O O O O Si Si O Si O Si O O O O O Si Si O O O Si O O O Si O O Si O Si O O Si Si O O O O O Hf O O O Hf O O O O O O O O O Hf O Hf O O O O O O O Hf O O O O O Hf O Hf O O O Hf O Hf Hf Hf O O O Hf O Hf Hf O O O Hf Hf O Hf O Hf O O Hf O O O Hf O Hf Hf Hf O Hf O O O Pm O O O Zr O O Zr O Pm", "tags": "11000011000111110101000110110001100010001001010111000100100101010110100021211122221122221212212211122111121222221212111121122122212211111212211111111111111", "positions_angstrom": [[8.288, 6.705, 11.553], [0.739, 1.254, 9.471], [7.84, 9.416, 5.825], [8.157, 5.403, 7.614], [1.144, 0.239, 6.072], [3.814, 4.537, 5.812], [7.01, 8.702, 10.29], [6.963, 0.775, 9.742], [5.002, 1.686, 6.347], [2.759, 5.348, 6.775], [5.724, 2.92, 5.602], [4.55, 10.058, 10.046], [3.9, 4.827, 16.307], [3.176, 10.311, 10.964], [6.641, 4.814, 12.253], [4.503, 6.404, 12.648], [7.448, 3.324, 9.123], [8.096, 5.465, 12.561], [1.737, 1.59, 8.194], [3.515, 1.197, 11.814], [8.158, 5.497, 5.987], [0.932, 2.723, 5.874], [3.029, 6.828, 6.194], [9.443, 4.87, 9.922], [8.367, 8.24, 11.082], [9.995, 9.21, 8.877], [9.755, 8.443, 10.266], [10.404, 4.077, 10.979], [6.322, 9.556, 6.391], [4.019, 7.942, 6.809], [8.679, 4.283, 8.665], [5.188, 5.693, 10.197], [2.883, 8.905, 11.684], [1.177, 5.092, 6.674], [6.14, 9.698, 8.009], [0.122, 8.522, 5.829], [4.387, 9.653, 14.548], [4.744, 5.787, 8.671], [5.435, 4.437, 6.056], [9.903, 0.354, 8.927], [5.15, 5.223, 11.766], [5.652, 0.36, 5.731], [0.051, 3.935, 6.452], [4.005, 4.058, 11.888], [9.838, 3.474, 7.846], [5.379, 2.58, 10.522], [8.956, 8.503, 7.865], [1.737, 0.275, 10.301], [1.339, 7.841, 14.566], [6.305, 2.17, 9.26], [4.578, 7.365, 8.246], [5.369, 8.294, 5.977], [9.338, 4.465, 5.498], [7.17, 9.478, 13.129], [8.583, 6.984, 5.587], [2.973, 9.179, 6.718], [0.211, 2.545, 10.392], [1.333, 9.26, 6.676], [5.412, 1.902, 7.893], [1.187, 4.937, 11.294], [9.041, 8.372, 6.243], [6.347, 8.102, 13.181], [1.845, 1.586, 6.574], [8.554, 9.23, 12.348], [5.596, 4.886, 7.618], [4.502, 2.478, 11.888], [6.115, 9.891, 9.602], [3.397, 1.702, 6.165], [6.638, 1.394, 16.142], [3.217, 5.222, 8.358], [0.969, 8.95, 8.232], [6.674, 5.241, 5.357], [6.348, 8.136, 21.523], [6.412, 9.782, 17.689], [10.304, 6.398, 21.896], [8.791, 8.172, 16.399], [8.025, 10.046, 16.568], [9.19, 3.003, 18.329], [2.246, 9.894, 21.943], [5.051, 9.885, 21.892], [2.564, 4.639, 20.119], [10.345, 4.65, 19.933], [3.931, 10.019, 18.182], [4.071, 1.19, 16.034], [2.247, 6.388, 21.937], [7.82, 1.14, 20.132], [6.346, 1.137, 21.519], [7.492, 9.89, 21.949], [0.084, 4.644, 17.847], [10.351, 1.141, 19.936], [6.695, 4.527, 16.306], [10.296, 2.901, 21.887], [2.57, 1.139, 20.128], [0.484, 6.929, 13.511], [5.101, 8.131, 19.934], [7.823, 8.144, 20.138], [2.732, 10.057, 16.218], [6.242, 0.187, 12.613], [7.431, 10.018, 14.65], [5.094, 4.636, 19.926], [2.24, 2.893, 21.938], [1.653, 9.388, 14.585], [5.168, 1.234, 17.828], [9.246, 9.894, 18.28], [7.758, 6.306, 16.45], [10.353, 8.155, 19.943], [9.248, 4.513, 16.173], [7.817, 4.645, 20.126], [3.685, 6.388, 20.41], [7.488, 2.89, 21.938], [8.935, 6.394, 20.422], [1.097, 4.642, 21.516], [2.616, 6.342, 16.757], [5.1, 1.132, 19.931], [1.449, 1.068, 16.135], [5.05, 6.381, 21.888], [5.239, 8.078, 17.799], [1.224, 4.989, 16.053], [-0.098, 8.086, 17.812], [4.803, 7.726, 14.339], [5.045, 2.889, 21.885], [3.967, 6.369, 18.327], [1.216, 9.669, 17.683], [1.102, 8.144, 21.526], [1.097, 1.143, 21.521], [1.231, 6.379, 18.25], [3.686, 9.889, 20.415], [7.492, 6.387, 21.947], [8.93, 2.894, 20.413], [8.329, 5.787, 14.134], [10.302, 9.902, 21.907], [3.681, 2.89, 20.408], [9.182, 1.237, 16.439], [2.768, 6.98, 14.404], [6.483, 6.417, 18.046], [7.9, 2.926, 16.798], [0.916, 3.437, 14.024], [6.342, 4.638, 21.514], [0.234, 1.104, 17.75], [8.939, 9.894, 20.427], [2.571, 8.142, 20.131], [5.259, 4.596, 17.815], [3.992, 2.872, 18.236], [9.136, 6.302, 18.141], [6.5, 2.857, 18.207], [2.447, 3.026, 15.716], [9.342, 4.336, 12.333], [1.167, 2.953, 17.776], [5.062, 2.432, 13.429], [10.399, 4.95, 14.396], [6.086, 7.454, 15.852], [3.653, 8.092, 16.475], [5.558, 0.809, 14.438], [0.847, 7.486, 16.066], [2.309, 6.745, 11.917]]}, "notes_on_the_results": {"known_limit": "Where our DFT code holds a lanthanide's 4f shell in the core, it uses pslibrary's PAW files with an added f projector. That projector was set by agreement with VASP, so a repeat in VASP isn't wholly independent. "}, "run_times": ["melt and quench of 2 cells with the learned potential PET-MAD, 64 runs (155 atoms): 2,363 to 4,359 s each on 4 vCPUs (AMD EPYC, Intel Xeon).", "r²SCAN relaxation in our DFT code, 127 runs (155 atoms): 109 to 729 s each on 16 vCPUs (AMD EPYC, Intel Xeon).", "HSE06 single point in our DFT code, 4 runs (155 atoms): 402 to 594 s each on 16 vCPUs (AMD EPYC)."]}